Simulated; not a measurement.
{"property": "adsorption energy", "adsorbate": "SiH3(NiPr2)", "adsorbate_name": "(diisopropylamino)silane", "adsorbate_formula": "C6H17NSi", "surface": "bare cubic TaN(100), distorted", "series": ["Adsorption of the monoaminosilanes on bare cubic TaN(100), distorted, changing the amino group"], "definition": "The energy of the slab with one adsorbate, less those of the relaxed clean slab and the free adsorbate, so that a negative one means binding. It has no zero-point, thermal or spin–orbit term.", "method": "Plane-wave PAW DFT, with a dipole correction and Gaussian smearing of 0.2 eV, extrapolated to none. r²SCAN+rVV10 relaxed the slabs at a cutoff of 570 eV with a Γ-centred 3×3 mesh. rev-vdW-DF2 and vdW-DF2 each relaxed the lowest structure and its references again, with no search of its own (so a looser form may be lower in it) and with the slab scaled to its own lattice, at 510 eV (570 for vdW-DF2). The free adsorbate is in a box, at Γ with 0.01 eV of smearing, relaxed from a conformer that the learned potential OrbMol chose. The DFT code's cutoffs are the middle of a smooth edge, and its single points have its search for lower electronic states. The slab's runs have no spin.", "slab": "The slab was cut from the bulk crystal, with 3 atomic layers. The lowest is held at the bulk's places. The best arrangements from annealing with the learned potential PET-MAD-S were at most 0.01 eV lower in DFT. Its cell has 48 Ta and 48 N, and one adsorbate on one side, which is 0.65 per nm².", "search": "The learned potential PET-MAD with D3 and another learned potential proposed poses from 240 starts and 48 further moves. DFT took a few steps in 13 trials, and went on to relax 5. The search was for the whole molecule, and didn't look for its reactions, whose products may lie much lower. Starts were put in contact, so a barrier may lie between the gas and a structure here.", "known_errors": "Against 5 measured energies of small molecules on RuO₂, IrO₂ and TiN, r²SCAN+rVV10 failed our check. It missed them by 0.47 eV on average (41% of their mean), mostly binding too strongly. The other methods' errors in the energies were 31% in rev-vdW-DF2, 17% in vdW-DF2 and 36% in RPBE. None of those adsorbates had Si. Against the RPA on its own structures, on Cu, Ru, Mo and TiN, r²SCAN+rVV10 bound molecules more strongly by 0.42 eV on average (44%, in 38 cases), and atoms and radicals by 0.45 eV (12%, in 17). rev-vdW-DF2 did so by 21% and 13%. In 70 random cases, two searches that were at least as thorough as this one differed by over 0.05 eV in five (by up to 1.2 eV, or about 50%), and in a sixth only one of them found a minimum with the molecule whole. So a lower structure is missed in a few per cent or more. In 25 cases, 1.3 to 2 times the area moved the energy by 0.02 eV on average (1%), and 0.19 at most. On ten metallic faces two more held layers moved CO's and O's energies by 0.06 eV on average (2%), and by 0.13 at most. ", "notes": ["Real cubic TaN has vacancies. This perfect, thin slab distorts, which lifts one top N in four and lowers the energy by about 0.17 eV for each top Ta. That pattern is this cell's, not a measured one, and an adsorbate can change it.", "The energies here count from a higher, metastable form."], "adsorption_energy_eV": {"r²SCAN+rVV10": -2.01, "rev-vdW-DF2": -1.68, "vdW-DF2": -0.81}, "agreement": "The 3 functionals agree on the sign. They span 1.20 eV, or 60% of r²SCAN+rVV10's value.", "lower_product_from_another_start": {"about": "So in r²SCAN+rVV10 the whole adsorbate is at best metastable. The barrier to this wasn't calculated and may be high, and other products may lie lower.", "binding": "It is split into C6H16NSi (bonded to the surface's N and Ta) and H (bonded to the surface's Ta). Within the adsorbate 1 Si–H bond opened. Within the slab 1 Ta–N bond opened.", "energy_from_the_same_zero_eV": {"r²SCAN+rVV10": -2.49, "rev-vdW-DF2": null, "vdW-DF2": null}, "why_null": {"rev-vdW-DF2": "It didn't keep this form in that functional. It is split into C6H15NSi (bonded to the surface's N and Ta) and 2 × H (bonded to the surface's Ta). Within the adsorbate 2 Si–H bonds opened. Within the slab 2 Ta–N bonds opened.", "vdW-DF2": "It didn't keep this form in that functional. It is split into C6H15NSi (bonded to the surface's N and Ta) and 2 × H (bonded to the surface's Ta). Within the adsorbate 2 Si–H bonds opened. Within the slab 1 Ta–N bond opened."}}, "log10_of_the_desorption_rate_per_s": {"about": "Only an estimate, which takes the binding energy for the barrier. Its prefactor of 1e16 per second is assumed, and could be off by two or three powers of ten. Each 0.1 eV of error in the energy is about another, and r²SCAN+rVV10 mostly binds too strongly, so the true rate is probably higher, and may lie outside the range. A reaction may come first.", "150 °C": {"r²SCAN+rVV10": -8, "range_over_the_functionals": [-8, 6]}, "300 °C": {"r²SCAN+rVV10": -2, "range_over_the_functionals": [-2, 9]}}, "in_r²SCAN+rVV10": {"geometry": {"about": "A bond here is a distance within 0.4 Å of the sum of two covalent radii, or 0.3 Å with H.", "binding": "Its Si is bonded to 1 N of the surface; 3 of its H are each bonded to 1 Ta of the surface.", "bonds_to_the_surface": {"adsorbate Si (which had bonds to 3 H and 1 N) to surface N (which had bonds to 5 Ta)": {"ang": [1.75], "bond_index_ICOBI": [0.75]}, "adsorbate H (which had bonds to 1 Si) to surface Ta (which had 5 N among its neighbours)": {"ang": [1.99, 2.0, 2.21], "bond_index_ICOBI": [0.26, 0.26, 0.15]}}, "height_of_its_lowest_Si_over_the_outermost_N_ang": 1.36, "its_most_changed_bonds_free_and_adsorbed_ang": {"Si–H": [[1.485, 1.651], [1.484, 1.642], [1.495, 1.56]], "C–N": [[1.471, 1.494], [1.469, 1.489]], "Si–N": [[1.715, 1.737]]}, "largest_move_in_the_slab_but_for_H_ang": {"N": 0.43}, "shortest_distance_to_its_periodic_images_ang": 6.37}, "parts_of_the_energy_eV": {"straining_the_slab": 0.44, "straining_the_adsorbate": 2.38, "between_its_periodic_images_without_the_slab": 0.0, "joining_the_two_in_those_shapes": -4.83}, "rVV10's_term_within_the_whole_eV": -0.73, "bader_charges_e": {"net_on_the_adsorbate's_atoms": 0.16, "at_its_closest_bonds_before_and_after": {"adsorbate Si (which had bonds to 3 H and 1 N)": [2.9, 2.97], "surface N (which had bonds to 5 Ta)": [-1.77, -2.06], "adsorbate H (which had bonds to 1 Si)": [-0.7, -0.66], "surface Ta (which had 5 N among its neighbours)": [1.82, 1.84]}}, "dipole_of_the_free_adsorbate_debye": 1.41, "work_function_clean_and_covered_eV": [3.35, 3.02], "d_band_centre_of_the_clean_site_from_the_fermi_level_eV": {"Ta": 0.56}, "other_relaxed_structures": [{"binding": "Its Si is bonded to 1 N of the surface; 3 of its H are each bonded to 1 Ta of the surface.", "closest_bonds": ["adsorbate Si (which had bonds to 3 H and 1 N) to surface N (which had bonds to 5 Ta), 1.76 Å", "adsorbate H (which had bonds to 1 Si) to surface Ta (which had 5 N among its neighbours), 1.97 Å"], "energy_from_the_same_zero_eV": -1.98}, {"binding": "Its Si is bonded to 1 N of the surface; 2 of its H are each bonded to 1 Ta of the surface; its N is bonded to 1 Ta of the surface.", "closest_bonds": ["adsorbate Si (which had bonds to 3 H and 1 N) to surface N (which had bonds to 5 Ta), 1.75 Å", "adsorbate H (which had bonds to 1 Si) to surface Ta (which had 5 N among its neighbours), 1.96 Å"], "energy_from_the_same_zero_eV": -1.95}], "structure": {"about": "In Å, from the slab's nearest atom, with z along the outward normal.", "cell_ang": [[12.409, 0.0, 0.0], [0.0, 12.409, 0.0], [0.0, 0.0, 26.0]], "adsorbate": ["Si -0.11 0.12 1.75", "H -1.23 1.19 1.98", "H -1.25 -1.07 1.78", "H 0.99 1.35 1.76", "C 3.14 -1.24 3.75", "C 2.11 -0.16 3.42", "C 1.92 0.81 4.58", "N 0.82 -0.73 2.94", "C 0.19 -1.65 3.93", "C -1.13 -1.14 4.50", "C 0.06 -3.08 3.41", "H 2.91 -1.78 4.67", "H 3.21 -1.97 2.94", "H 4.12 -0.78 3.89", "H 2.52 0.40 2.58", "H 1.50 0.31 5.46", "H 1.25 1.62 4.29", "H 2.88 1.25 4.87", "H 0.89 -1.69 4.77", "H -1.93 -1.17 3.77", "H -1.02 -0.11 4.86", "H -1.43 -1.76 5.35", "H 1.02 -3.44 3.01", "H -0.25 -3.75 4.22", "H -0.68 -3.14 2.61"], "nearest_atoms_of_the_slab": ["N 0.00 0.00 0.00", "Ta 1.65 1.71 -0.08", "Ta -1.72 -1.61 -0.08", "Ta -1.77 1.73 -0.09", "N 3.07 0.00 0.14", "N 3.12 -3.13 0.61", "N 0.00 -3.10 0.03", "N -0.03 3.16 0.03", "N -3.20 0.04 0.16", "N -3.15 -3.10 0.59", "N 3.12 3.15 0.57", "N -3.18 3.18 0.61", "Ta 1.71 -1.71 -0.10", "Ta -1.70 -4.54 -0.14", "Ta 4.53 -1.64 -0.14", "Ta 1.66 -4.55 -0.11", "Ta 4.50 1.65 -0.14", "Ta 1.65 4.58 -0.11", "Ta -4.56 -1.63 -0.11"]}}, "as_the_other_functionals_relaxed_it": {"rev-vdW-DF2": {"lattice_longer_by_percent": 0.4, "bond_from_its_Si_to_N_ang": 1.77}, "vdW-DF2": {"lattice_longer_by_percent": 2.9, "binding": "Its Si is bonded to 1 N and 1 Ta of the surface; 3 of its H are each bonded to 1 Ta of the surface.", "bond_from_its_Si_to_N_ang": 1.78}}, "orbital_levels_from_the_vacuum_eV": {"about": "An empty level within 1.2 eV of the vacuum is left out.", "r²SCAN+rVV10": {"free_adsorbate": {"highest_filled": -5.15}}}, "runs_below": "They are those on the slab with its adsorbate, and any that ran out of memory. The references' had like inputs, and are left out with their warnings. The first steps were stopped after six on purpose, which the DFT code can call a failure.", "run_times": ["run in the DFT code that needed more memory, 17 runs: 126 to 331 s each on 8 vCPUs (AMD EPYC).", "relaxations with a learned potential, and not DFT (121 atoms): 64 s on one shared H100.", "search for poses with the learned potential PET-MAD-S 1.6.0 and D3 (121 atoms): 1,385 s on 16 vCPUs (AMD EPYC).", "r²SCAN+rVV10 first steps from several poses in the DFT code, 4 runs (121 atoms): 1,159 to 2,799 s each on 16 vCPUs (AMD EPYC).", "r²SCAN+rVV10 relaxation, 5 runs (121 atoms): 984 to 1,958 s each on 16 vCPUs (AMD EPYC).", "r²SCAN+rVV10 single point, 5 runs (121 atoms): 543 to 1,097 s each on 16 vCPUs (AMD EPYC).", "rev-vdW-DF2 relaxation, 2 runs (121 atoms): 727 to 936 s each on 16 vCPUs (AMD EPYC).", "rev-vdW-DF2 single point, 2 runs (121 atoms): 144 to 173 s each on 16 vCPUs (AMD EPYC, Intel Xeon).", "vdW-DF2 relaxation, 2 runs (121 atoms): 1,325 to 1,585 s each on 16 vCPUs (AMD EPYC).", "vdW-DF2 single point, 2 runs (121 atoms): 217 to 310 s each on 16 vCPUs (AMD EPYC)."]}